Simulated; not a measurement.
{"formula": "BaAgAuSiTe4", "space_group": "C2", "property": "spin–orbit splittings at the band edges", "method": {"name": "r²SCAN with spin–orbit coupling", "program": "dft", "known_error": "In our tests on 11 semiconductors with no atom heavier than tellurium, r²SCAN's split-off energies were typically 5% under the measured ones (in Carrier and Wei, arXiv:cond-mat/0403409), while its gaps are usually too narrow, and its spin splittings have had only one test against measurement (Sakano et al., arXiv:1205.3005)."}, "notes": ["The bands, and so the gap, were made self-consistent with spin–orbit coupling, with no atom moved.", "Coordinates of k are in the reciprocal axes of the conventional cell.", "The remaining notes are on the crystal's structure and ground state.", "r²SCAN+rVV10 puts Cu's and Ag's filled d levels too high, so such a compound's gap is typically 0.6 to 1.1 eV too narrow, and can close."], "values": {"r²SCAN_gap_without_the_coupling_eV": 0.26, "r²SCAN_gap_with_the_coupling_eV": 0.24, "valence_top_at": "near k = (0.15, 0.98, −0.13)", "conduction_bottom_at": "near k = (0.88, 0.01, −0.01)", "valence_spin_splitting_meV": 27, "conduction_spin_splitting_meV": 40}, "structure": {"cell": {"a": 10.66, "b": 8.776, "c": 7.334, "beta": 131.82}, "sites": [["Ag", "2a", 0, 0, 0], ["Ba", "2b", 0, 0.6621, 0.5], ["Au", "2a", 0, 0.3273, 0], ["Si", "2b", 0, 0.1592, 0.5], ["Te", "4c", 0.1858, 0.3233, 0.8836], ["Te", "4c", 0.1899, -0.0048, 0.494]], "relaxed_in": "r²SCAN+rVV10", "starting_structure": "a calculated one from the Open Quantum Materials Database"}, "ground_state": {"method": "r²SCAN+rVV10", "program": "dft", "energy_above_hull_meV_per_atom": 33, "magnetic_order": "none"}, "notes_on_the_results": {"notes": ["Without the coupling, neither edge is a threefold level that lies clear of the other bands, so no split-off energy is given.", "Spins at the valence edge: the band's two branches lie 27 meV apart. The edge lies 0.112 Å⁻¹ from the zone-boundary point k = (0, 1, 0), where time reversal makes them meet, and 45 meV higher than the band there. That is more than the splitting, so the edge has been moved by something else, and no linear coefficient describes it. Close to that point the band's branches part by 2αk, with α of 0.34 eV Å along [0 1 0], 0.24 along [2 0 3], and 0.13 at right angles to both, which doesn't count as the edge's.", "Spins at the conduction edge: the band's two branches lie 40 meV apart. The edge lies 0.099 Å⁻¹ from the zone-boundary point k = (0, 1, 0), where time reversal makes them meet, and 82 meV lower than the band there. That is more than the splitting, so the edge has been moved by something else, and no linear coefficient describes it. Close to that point the band's branches part by 2αk, with α of 0.31 eV Å roughly across [0 0 1] and next to nothing along it, which doesn't count as the edge's."]}, "run_times": {"this_property": ["r²SCAN single point, 2 runs (8 atoms): 16 s (45 k-points) and 30 s (180 k-points) on 4 vCPUs (AMD EPYC).", "r²SCAN single point with band energies (8 atoms, 100 k-points, bands at 171 k-points): 18 s on 16 vCPUs (AMD EPYC).", "r²SCAN single point with band energies, 4 runs (8 atoms, 100 k-points): from 17 s (bands at 6 k-points) to 36 s (bands at 45 k-points) on 4 vCPUs (AMD EPYC), summing to 1.7 min.", "r²SCAN+SOC single point with band energies (8 atoms, 60 k-points, with a search for the band edges over many further k-points): 61 s on 16 vCPUs (AMD EPYC).", "Together these used 31 vCPU-minutes."]}}